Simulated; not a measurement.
{"formula": "PrZn11", "space_group": "I4_1/amd", "property": "electric field gradients and quadrupole couplings", "method": {"name": "r²SCAN", "program": "our DFT code", "known_error": "In our tests on 74 crystals, 83 quadrupole couplings of various elements lay typically 10% from the measured ones, and within 25% four times in five, though small ones can be far off."}, "notes": ["The gradients are for atoms at rest. Vzz is the tensor's principal value of largest size. A coupling is the size of eQVzz/h, for the isotope's tabulated quadrupole moment Q (Stone, IAEA, INDC(NDS)-0833, 2021). A site's number counts its element's sites in the structure's order.", "In our tests on five metals of lanthanides with 4f in the core, each relaxed in both codes, our DFT code's and VASP's gradients at atoms other than the lanthanide and Pt differed by up to a quarter, and small ones and their asymmetries by more.", "Any hyperfine field from the 4f moments of Pr is left out.", "The remaining notes are on the crystal's structure and ground state.", "Pr is calculated as trivalent, with its 4f electrons held in the core, so their moment and levels are left out. Its PAW file is pslibrary's, regenerated with an added f projector that was set by agreement with VASP."], "caution": "Some of these results are doubtful; see the notes after them.", "values": {"sites": {"Pr": {"Vzz_1e21_V_per_m2": null}, "Zn1": {"Vzz_1e21_V_per_m2": -1.38, "asymmetry": 0.0, "Vzz_axis": "along c", "isotope": "67Zn", "quadrupole_coupling_size_MHz": 4.09, "highest_NQR_line_MHz": 1.23}, "Zn2": {"Vzz_1e21_V_per_m2": 3.02, "asymmetry": 0.61, "Vzz_axis": "towards a neighbouring Zn", "isotope": "67Zn", "quadrupole_coupling_size_MHz": 8.9, "highest_NQR_line_MHz": 2.51}, "Zn3": {"Vzz_1e21_V_per_m2": -1.95, "asymmetry": 0.99, "isotope": "67Zn", "quadrupole_coupling_size_MHz": 5.74, "highest_NQR_line_MHz": 1.52}}}, "structure": {"origin_choice": 2, "cell": {"a": 10.509, "c": 6.762}, "sites": [["Pr", "4a", 0, 0.75, 0.125], ["Zn", "4b", 0, 0.25, 0.375], ["Zn", "8d", 0, 0, 0.5], ["Zn", "32i", 0.1226, 0.0442, 0.1791]], "relaxed_in": "r²SCAN", "starting_structure": "a calculated one from the Materials Project"}, "ground_state": {"method": "r²SCAN", "program": "our DFT code", "energy_above_hull_meV_per_atom": 0, "magnetic_order_without_4f_moments": "none"}, "notes_on_the_results": {"notes": ["In 10²¹ V/m², Vzz comes out as −0.63 (asymmetry 0.00) at Pr. That isn't given as a value, since the 4f electrons are frozen as a round shell, which leaves out their own gradient.", "Where the asymmetry is near 1, Vzz's sign and axis say little.", "The remaining notes are on the crystal's structure and ground state.", "Learned potentials relaxed some other structures of this formula and put them higher, and DFT didn't calculate them, so one may still be lower."]}, "run_times": {"this_property": ["Our DFT code, r²SCAN single point with electric field gradients, 2 runs (24 atoms): 20 s (256 k-points) and 38 s (500 k-points) on 16 vCPUs (AMD EPYC)."]}}